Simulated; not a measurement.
{"film": "amorphous InGaZnO₄", "defect": "one added O", "series": "Added O atoms in amorphous InGaZnO₄, from site to site", "method": "Plane-wave PAW DFT in our DFT code, at the one k-point (¼, ¼, ¼) and at the film's own fixed lattice. r²SCAN found the structures, with the middle of a smooth cutoff at 330 eV in the searches and then at 540 eV. HSE06, DD-PBE0 and HISS are single points at those structures, at 510 eV. DD-PBE0 has 1/ε∞ = 0.276 of exact exchange, by the film's calculated ε∞, and HISS is a double range-separated hybrid. An even number of electrons was relaxed without spin, and then tested for a lower magnetic state in r²SCAN, but in the hybrids only at a peroxide's saddles with a narrow gap. \"HSE06, relaxed\" is no single point, but has each structure converged again in HSE06. At each charge DFT relaxed starting structures about the site. Where a first round of those gave a form of the wanted sort, with an even number of electrons, a learned potential proposed more. The lowest form of that sort was taken, which needn't be the lowest in the cell. Where hops were searched, it then settled, step by step, into any lower minimum that it reaches with its charge kept, either over less than 0.2 eV or, if that minimum is no hop away, by a way no higher than its lowest hop. The film wasn't annealed about it. At −2 the added O is an oxide ion like the rest, and is taken to be the one that is left over when all O are matched to the perfect film's sites by the least movement. At 0 two O are bonded, as a peroxide. The first starts lay within about 3.5 Å of the chosen O, and were followed wherever they relaxed to. The charge −1, which has one hole within 4.2 Å of the added O, was searched from their forms. A single hole counts as trapped if two atoms have at least 0.45 of its spin in r²SCAN, by Hirshfeld's moments. r²SCAN tends to spread a hole, and to distort the film too little about it. It may find none where a hybrid would, and the hybrids' single points may bind one too weakly. That, or a missed form, would make the correlation energy U too low. So a hole was also relaxed in HSE06 directly, with the metals pushed back from one O near the defect, and the spin set there. It began from r²SCAN's lowest minimum, or from the form with no hole, and r²SCAN's starts may include its result. In \"HSE06, relaxed\", levels and comparisons between sites take the lower of the two forms, unless that hole went over 4.2 Å away. Where it's over 0.1 eV the lower, those comparisons leave out the other methods' values that involve this charge, as a film's means always do. They leave out those values in every method where HSE06's hole didn't stay at the defect, and r²SCAN's lies over 0.2 eV above one that spread or went elsewhere. A formation energy has the Fermi level at the same method's conduction edge, counts O from ½O₂ at rest, and has Kumagai and Oba's correction for a charge's images. A level (q/q′) is the Fermi level at which those charges' lowest forms tie. Unless they say otherwise, levels are counted from the same method's conduction edge in the perfect cell, with its atoms at rest, so a positive one is in the band. The valence edge is that cell's highest filled level, and a level under it means that the holes would rather be in the band. Two charges' forms may lie at different places, and what is calculated from both then includes the energy of that move. The edges are from a 2×2×2 mesh through Γ. Electrons that spread over more than a quarter of the atoms are the band's, and give no value. Atoms' charges and spins, lengths and harmonic wavenumbers are r²SCAN's, the last with all but the defect's own atoms held. A free energy adds the ideal gases, those atoms' modes and an O₂'s spin states, less the chosen O's three modes for each O of the film that those atoms include or replace, and no other change in the film's vibrations or edges. To see whether the glass itself had relaxed, each of r²SCAN's forms was undone and relaxed, which can miss a gain. A form one hop away wasn't, and may include one. It's the end of a hop that was recorded, and others may end lower. In, Ga and Zn count as bonded to O, F or N within 2.65, 2.35 and 2.5 Å, and to Cl within 0.35 more. Two anions are bonded within 2.1 Å, or 2.3 with Cl. A metal's count of O leaves out an added O₂. Its bond to O is broken or made if it passes that length by 0.15 Å on both sides. Coordinates are in Å from the middle of the defect's anions, or from the O that has most of a lone hole, as are a form's distances to the chosen site and to other forms. The film's change leaves out any atom that is added or taken out, with its bonds.", "film's_making": "The film is modelled by 8 cubic, periodic and stoichiometric cells of 168 atoms, with no surface and no hydrogen of their own. A learned potential cooled each from a melt, at 10 K/ps from 1,900 to 700 K, at no pressure. r²SCAN relaxed the cells to zero pressure, though a cube keeps a shear stress of about 1 GPa, and aged them: it put a vacancy (neutral, and +2) or a proton at each O, or a hydride beside each metal atom, relaxed, undid that and relaxed again, and kept any form that was over 0.04 eV lower with no O–O or metal–metal bond. A wider search can still find lower ones. A sputtered or ALD film isn't made so, and its structure may differ.", "known_errors": "At 30 sites of ten such defects in three compositions, r²SCAN's search was repeated with up to twice the starts and other random shakes. Of their 55 forms, 51 kept their energy within 0.05 eV. The other four differed by 0.3 to 0.5 eV (20 to 35% of r²SCAN's mean gap), two each way, so a search can miss a lower form. In cells four times as large, relaxed again in r²SCAN at the lower cutoff and with no new search, 55 formation energies moved by 0.13 eV, and 39 levels by 0.12 (root mean squares; both about 9% of that gap). Those of charged added O, of two holes and of two trapped electrons moved by up to 0.5. At the same structures, 16 r²SCAN levels differed in VASP by 0.04 eV, and 47 formation energies by 0.08 (root mean squares; 3 and 6% of that gap). From each method's conduction edge, 27 two-electron levels of added O, and of N, F or Cl in an O's place, lay on average 0.60 eV higher in r²SCAN than in the RPA with G₀W₀'s edge, and 0.42 higher in HSE06 (20 and 14% of G₀W₀'s gap). DD-PBE0's and HISS's differed from the RPA's by 2 and 4% of it (root mean squares).", "lab_check": "No energy or level of this defect in an amorphous film was compared with a measurement, so those and their trends with composition are unchecked. We found no sound measured energy of a peroxide of In, Ga or Zn. In crystals, the enthalpies of making Li₂O₂, SrO₂ and BaO₂ from their metals' oxides and O₂ were compared with measured ones, at 298 K and with r²SCAN's harmonic modes. HSE06's were too high by 0.29 eV for each added O (a root mean square; 49% of their size), which misses our bar of 0.2 eV, DD-PBE0's by 49%, HISS's by 41% and r²SCAN's by 27%. HSE06's changes between metals were off by 17% of the measured changes, within our bar of 50%. HSE06's gap of amorphous InGaZnO₄ is 21% under measured ones, and DD-PBE0's and HISS's are 8 to 9% over.", "cell": {"atoms": "In24 Ga24 Zn24 O96", "side_Å": 12.92, "film's_density_g/cm³": 5.84}, "site": "cell 8, site 126, an O that was chosen at random, apart from its cell's others", "cell's_gap_eV": {"r²SCAN": 1.45, "HSE06": 2.57, "DD-PBE0": 3.51, "HISS": 3.45, "HSE06, relaxed": 2.63}, "calculated_static_permittivity_in_the_correction": 13.1, "charges": [{"charge": "0", "starting_structures": "51", "it_is": "a peroxide ion", "bonds": ["O–O at 1.481 Å"], "its_anions": [{"atom": "O", "its_metals_(and_how_many_O_each_has)": "In at 2.12 Å (5 O), In at 2.16 Å (6 O)", "Bader_charge_e": -0.73}, {"atom": "O", "its_metals_(and_how_many_O_each_has)": "In at 2.11 Å (5 O)", "Bader_charge_e": -0.66}], "from_the_chosen_site_Å": 3.48, "film's_change": {"furthest_move": "O by 0.44 Å", "bonds_broken": "1 In–O", "bonds_made": "1 Zn–O"}, "atoms_within_3.5_Å_xyz": "O -0.59 -0.13 -0.44; O 0.59 0.13 0.44; In -1.94 -1.00 0.94; In 0.13 1.98 1.33; In 0.18 -0.92 -2.30; O -0.17 -2.49 1.05; O -1.63 2.31 0.22; Ga -2.10 1.57 -1.41; O 2.06 -0.03 -2.22; O -1.02 -0.62 2.84; Ga 0.52 -1.57 2.69; Zn 2.87 1.06 -0.91; O 2.19 2.47 0.36; O -1.01 1.33 -2.89; O -1.44 -2.21 -2.17; O 1.57 1.35 2.73; O -3.18 0.03 -1.39", "its_own_atoms'_wavenumbers_cm⁻¹": [879, 518, 446, 355, 249, 175], "formation_energy_eV": {"r²SCAN": 0.82, "HSE06": 0.93, "DD-PBE0": 0.91, "HISS": 0.82, "HSE06, relaxed": 0.92}, "to_add_for_a_free_energy_eV": {"against": "0.2 bar of O₂"}}, {"charge": "−1", "starting_structures": "9, of which 7 spread the hole over many atoms", "its_anions": [{"atom": "O", "its_metals_(and_how_many_O_each_has)": "Ga at 1.92 Å (6 O), In at 2.36 Å (6 O), In at 2.36 Å (6 O)", "Bader_charge_e": -1.07, "spin": 0.45}], "atoms_with_at_least_0.1_of_the_hole's_spin": [{"atom": "O", "its_metals_(and_how_many_O_each_has)": "Ga at 1.89 Å (5 O), In at 2.17 Å (6 O), In at 2.19 Å (6 O)", "Bader_charge_e": -1.02, "spin": 0.45, "is_the_defect's_own_atom": false}, {"atom": "O", "its_metals_(and_how_many_O_each_has)": "Ga at 1.92 Å (6 O), In at 2.36 Å (6 O), In at 2.36 Å (6 O)", "Bader_charge_e": -1.07, "spin": 0.45, "from_the_first_Å": 2.26, "is_the_defect's_own_atom": true}], "from_the_chosen_site_Å": 5.55, "film's_change": {"furthest_move": "O by 0.65 Å", "move_over_0.5_Å": "1 O", "bonds_made": "1 Ga–O"}, "atoms_within_3.5_Å_xyz": "O 0.00 0.00 0.00; Ga -0.90 -1.28 1.12; O -0.12 1.76 1.41; In 2.16 -0.92 0.25; In -1.48 1.81 -0.30; Ga 1.52 2.06 0.53; O 0.83 -2.42 0.87; O 0.51 2.50 -1.13; O 2.55 0.95 -0.73; O -2.26 0.30 -1.77; O -2.55 -0.44 1.33; O -1.68 -2.35 -0.41; O 2.17 0.64 1.88; Zn 1.39 1.16 -2.36; O -0.15 -1.05 2.85; In 0.32 -3.07 -1.18; O 2.13 -1.97 -1.65; In 0.58 0.93 3.29", "formation_energy_eV": {"r²SCAN": -0.26, "HSE06": -0.01, "DD-PBE0": -0.41, "HISS": -0.36, "HSE06, relaxed": -0.06}, "of_which_the_images'_correction_in_r²SCAN_eV": 0.1, "the_hole_as_it_relaxed_in_HSE06_directly,_with_that_method's_lengths_and_spins": {"its_anions": [{"atom": "O", "its_metals_(and_how_many_O_each_has)": "Ga at 1.92 Å (6 O), In at 2.38 Å (6 O), In at 2.38 Å (6 O)", "spin": 0.51}], "atoms_with_at_least_0.1_of_the_hole's_spin": [{"atom": "O", "its_metals_(and_how_many_O_each_has)": "Ga at 1.92 Å (6 O), In at 2.38 Å (6 O), In at 2.38 Å (6 O)", "spin": 0.51, "is_the_defect's_own_atom": true}, {"atom": "O", "its_metals_(and_how_many_O_each_has)": "Ga at 1.89 Å (5 O), In at 2.18 Å (6 O), In at 2.20 Å (6 O)", "spin": 0.45, "from_the_first_Å": 2.18, "is_the_defect's_own_atom": false}], "from_the_chosen_site_Å": 5.54, "from_the_other_charges'_forms_Å": {"0": 2.1, "−2": 1.2}, "film's_change": {"furthest_move": "O by 0.60 Å", "move_over_0.5_Å": "1 O", "bonds_made": "1 Ga–O"}, "formation_energy_eV": {"HSE06, relaxed": -0.06}}}, {"charge": "−2", "starting_structures": "48", "it_is": "an oxide ion", "its_anions": [{"atom": "O", "its_metals_(and_how_many_O_each_has)": "Ga at 1.89 Å (5 O), In at 2.17 Å (6 O), In at 2.31 Å (6 O), In at 2.39 Å (6 O)", "Bader_charge_e": -1.31}], "from_the_chosen_site_Å": 5.6, "film's_change": {"furthest_move": "In by 1.33 Å", "move_over_0.5_Å": "2 In, 1 O and 1 Zn", "bonds_broken": "3 In–O, 1 Ga–O and 2 Zn–O", "bonds_made": "1 In–O and 2 Zn–O"}, "atoms_within_3.5_Å_xyz": "O 0.00 0.00 0.00; Ga -1.18 -0.24 1.45; In 2.07 0.16 0.62; In 0.70 -2.14 -0.54; In -1.35 -0.09 -1.97; O -2.26 -1.16 -0.21; O 1.53 -1.73 1.40; O 2.33 -0.94 -1.31; O -0.13 -0.02 3.02; O -0.15 -1.74 -2.48; O -0.26 2.59 1.57; O -2.39 1.53 -1.17; O 2.37 2.04 -0.40; O 0.18 0.98 -3.01; Zn 1.19 2.23 -2.03; O -2.68 0.79 1.70; O -1.55 -2.02 2.24; O 2.08 1.74 2.19", "its_own_atoms'_wavenumbers_cm⁻¹": [564, 441, 330], "formation_energy_eV": {"r²SCAN": -0.93, "HSE06": -1.21, "DD-PBE0": -2.06, "HISS": -2.25, "HSE06, relaxed": -1.31}, "of_which_the_images'_correction_in_r²SCAN_eV": 0.41, "to_add_for_a_free_energy_eV": {"against": "0.2 bar of O₂", "100 °C": 0.39}}], "between_the_charges'_forms_in_r²SCAN_Å": {"0 and −1": 2.2, "0 and −2": 2.3, "−1 and −2": 1.2}, "levels_from_the_conduction_edge_eV": {"(0/−2)": {"r²SCAN": -0.87, "HSE06": -1.07, "DD-PBE0": -1.49, "HISS": -1.54, "HSE06, relaxed": -1.11}, "(0/−1)": {"r²SCAN": -1.08, "HSE06": -0.94, "DD-PBE0": -1.33, "HISS": -1.19, "HSE06, relaxed": -0.98}, "(−1/−2)": {"r²SCAN": -0.67, "HSE06": -1.2, "DD-PBE0": -1.65, "HISS": -1.89, "HSE06, relaxed": -1.25}}, "those_levels_over_the_valence_edge_eV": {"(0/−2)": {"r²SCAN": 0.57, "HSE06": 1.49, "DD-PBE0": 2.02, "HISS": 1.91, "HSE06, relaxed": 1.51}, "(0/−1)": {"r²SCAN": 0.37, "HSE06": 1.63, "DD-PBE0": 2.19, "HISS": 2.27, "HSE06, relaxed": 1.64}, "(−1/−2)": {"r²SCAN": 0.78, "HSE06": 1.36, "DD-PBE0": 1.86, "HISS": 1.56, "HSE06, relaxed": 1.38}}, "correlation_energy_U,_the_second_electron's_level_less_the_first's_eV": {"r²SCAN": 0.41, "HSE06": -0.26, "DD-PBE0": -0.32, "HISS": -0.7, "HSE06, relaxed": -0.26}, "stablest_of_these_charges_at_the_conduction_edge,_before_any_hop": {"r²SCAN": "−2", "HSE06": "−2", "DD-PBE0": "−2", "HISS": "−2", "HSE06, relaxed": "−2"}, "those_methods_agree_on_it": true, "note_on_the_runs": "A run of rough relaxations has up to four, with the time of all and the steps of the longest.", "run_times": ["rough r²SCAN relaxations of a search, in our DFT code, 39 runs (168 to 169 atoms): 123 to 2,525 s each on 4 vCPUs (AMD EPYC, Intel Xeon).", "relaxations with a learned potential, and not DFT, 2 runs (169 atoms): 6 to 8 s each on one shared H100.", "r²SCAN relaxation and single point, in our DFT code, 3 runs (169 atoms): 312 to 463 s each on 8 vCPUs (Intel Xeon).", "single points in HSE06, DD-PBE0, HISS, with the search for lower states, in our DFT code, 3 runs (169 atoms): 58 to 114 s each on one H100.", "HSE06 relaxation and single point, in our DFT code, 4 runs (169 atoms): 24 to 64 s each on one H100.", "r²SCAN force constants by finite differences, in our DFT code, 3 runs (168 to 169 atoms): 217 to 825 s each on 8 vCPUs (AMD EPYC, Intel Xeon).", "the molecule O₂ in each method, in our DFT code (2 atoms): 231 s on 8 vCPUs (AMD EPYC).", "rough r²SCAN relaxations of a search, in our DFT code (168 atoms): 45 s on 8 vCPUs (AMD EPYC).", "r²SCAN relaxation and single point, in our DFT code (168 atoms): 18 s on one H100.", "single points in HSE06, DD-PBE0, HISS, with the search for lower states, in our DFT code (168 atoms): 57 s on one H200.", "HSE06 relaxation and single point, in our DFT code (168 atoms): 29 s on one H200.", "single points in r²SCAN, HSE06, DD-PBE0, HISS, with the search for lower states, in our DFT code (168 atoms): 133 s on one H100.", "single points in HSE06, with the search for lower states, in our DFT code (168 atoms): 36 s on one H200."]}